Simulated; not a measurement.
{"formula": "V3Cr2Mn", "space_group": "P4/mmm", "property": "relaxed structure and formation energy", "method": {"name": "r²SCAN", "program": "dft", "known_error": "On magnetic metals in our tests, it missed measured formation enthalpies by 0.08 eV per atom and volumes by 2% on average. Its competing phases and elements may have used one too. Put on one zero, their energies agreed within 0.13 meV per atom in nine of ten, but about one magnetic run in fifty ended in another state."}, "notes": ["A learned potential took the relaxation's first steps, and DFT finished it. No distortion of lower symmetry was looked for, except any that an order of spins or orbitals brings, so the crystal may be unstable against one.", "The hull is built from a list of measured and predicted phases of these elements, in the same method. Most of those were relaxed by a learned potential and then loosely by DFT, which in a few left the potential's cell as it was.", "In our tests the cohesive energies of 22 transition metals missed by 0.4 eV per atom on average, and a compound carries its elements' errors in proportion.", "The states at the Fermi level are averaged over about 0.1 eV.", "A label such as V1 counts that element's sites, in the structure's order.", "The formation energy is relative to bcc V, antiferromagnetic bcc Cr and antiferromagnetic δ-Mn (lower in r²SCAN than its usual form).", "Our list of phases has no other structure of this formula, so none was compared.", "r²SCAN puts the magnetic metals Cr, Fe and Co too low in energy beside many of their compounds, so one that has been made can seem unstable, most of all where that element is among its competing phases. In our tests, the formation energies of CoSb, Co₂P, Zr₂Co, HfCo₂, FeGe, FeSi and Cr₃Si lay about 0.1 to 0.2 eV per atom above measured ones, but those of Pt's alloys with Cr or Fe (CrPt₃, FePt, FePt₃ and Fe₃Pt) lay about as far below.", "r²SCAN can give a metal moments that are too large, or that the real one lacks, and can choose the wrong order."], "structure": {"cell": {"a": 2.944, "c": 8.814}, "sites": [["V", "1a", 0, 0, 0], ["V", "2g", 0, 0, 0.3325], ["Cr", "2h", 0.5, 0.5, 0.168], ["Mn", "1d", 0.5, 0.5, 0.5]], "relaxed_in": "r²SCAN", "before_relaxation": {"source": "a calculated one from the Open Quantum Materials Database", "space_group": "P4/mmm", "cell": {"a": 2.882, "c": 8.662}, "sites": [["V", "1a", 0, 0, 0], ["V", "2g", 0, 0, 0.3354], ["Cr", "2h", 0.5, 0.5, 0.1677], ["Mn", "1d", 0.5, 0.5, 0.5]]}}, "values": {"formation_energy_eV_per_atom": -0.066, "energy_above_hull_meV_per_atom": 15, "cohesive_energy_eV_per_atom": 4.1, "band_gap_eV": 0.0, "states_at_fermi_level_per_eV_per_atom": 0.71, "unenhanced_sommerfeld_coefficient_mJ_per_K2_per_mol_of_atoms": 1.68, "density_g_per_cm3": 6.78, "volume_Å3_per_atom": 12.73, "magnetic_order": "ferrimagnetic", "kind_of_order_is_decided_in_this_method": true, "net_moment_μB_per_formula_unit": 1.38, "dimensions_of_bonding": 3, "is_polar": false, "nearest_neighbours_Å": {"V–Cr": 2.54, "V–Mn": 2.55}, "neighbours": {"V1": "8 Cr at 2.55 Å and 6 V (2 at 2.93 and 4 at 2.94 Å)", "V2": "4 Cr at 2.54 Å, 4 Mn at 2.55 Å and 6 V (1 at 2.93, 4 at 2.94 and 1 at 2.95 Å)", "Cr": "8 V (4 at 2.54 and 4 at 2.55 Å), 1 Mn at 2.93 Å and 5 Cr (4 at 2.94 and 1 at 2.96 Å)", "Mn": "8 V at 2.55 Å, 2 Cr at 2.93 Å and 4 Mn at 2.94 Å"}, "lowest_mixture_of_other_formulas": [{"formula": "V2CrMn", "space_group": "Fm-3m", "share_of_atoms": 0.667, "formation_energy_eV_per_atom": -0.12, "structure_is_from": "the Materials Project"}, {"formula": "Cr", "share_of_atoms": 0.167}, {"formula": "V", "share_of_atoms": 0.167}], "energy_above_that_mixture_meV_per_atom": 15}, "notes_on_the_results": {"notes": ["The relaxed crystal is itself among the listed phases, one from OQMD."]}, "run_times": {"relaxation_and_ground_state": ["The learned potential PET-OMat, first guess at the structure, which DFT may not use (6 atoms): 16 s on 4 vCPUs (Intel Xeon).", "r²SCAN single point, 22 runs (6 atoms, spin-polarised): from 19 s (128 k-points) to 3.4 min (588 k-points, light settings) on 4 vCPUs (AMD EPYC), summing to 42 min.", "r²SCAN relaxation, 2 runs (6 atoms, 486 k-points): 15 s (6 steps) and 27 s (spin-polarised, 7 steps) on 4 vCPUs (AMD EPYC).", "r²SCAN single point, 14 runs: from 9 s (6 atoms, 588 k-points, light settings) to 45 s (12 atoms, 400 k-points, spin-polarised, light settings) on 4 vCPUs (AMD EPYC), summing to 4.9 min.", "r²SCAN single point, 12 runs (12 atoms, spin-polarised, light settings): from 11 s (294 k-points) to 24 s (300 k-points) on 16 vCPUs (AMD EPYC), summing to 3.4 min.", "r²SCAN relaxation, 2 runs (6 atoms, 486 k-points, spin-polarised, 6 steps): 88 to 99 s each on 16 vCPUs (AMD EPYC).", "r²SCAN single point with band energies (6 atoms, 1,152 k-points, bands at 256 k-points, spin-polarised): 15 s on 16 vCPUs (AMD EPYC).", "Together these used 5.0 vCPU-hours."]}}